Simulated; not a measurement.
{"formula": "MgBe2Te3", "space_group": "Cc", "property": "effective masses", "method": {"name": "r²SCAN+rVV10 without spin–orbit coupling or phonons, as the bare bands' conductivity masses, averaged over each edge's carriers at 300 K", "program": "The DFT code and BoltzTraP2 26.3.1", "known_error": "In our tests against HSE06 with spin–orbit coupling, r²SCAN's mean masses were 8% off for the electrons of 12 semiconductors and 13% off for the holes of nine, which were mostly too light."}, "notes": ["A carrier's mass is the harmonic mean over directions.", "The distance to the next band is the least at one k-point, among the states within 0.1 eV of the edge.", "Spin–orbit coupling on its heavy atoms can change the masses markedly.", "Coordinates of k are in the reciprocal axes of the conventional cell.", "The remaining notes are on the crystal's structure and ground state.", "The gap in r²SCAN+rVV10 is typically 20 to 30% too narrow, by our tests.", "With spin–orbit coupling a gap in r²SCAN+rVV10 is usually too narrow, so it needn't be nearer the real one than the gap without."], "values": {"electron_mass_mₑ": 0.38, "electron_masses_by_direction_mₑ": {"at 35° from the normal to the bc plane": 0.29, "along b": 0.33, "at 35° from c": 0.68}, "electron_density_of_states_mass_mₑ": 0.39, "effective_density_of_conduction_states_at_300_K_per_cm3": 6.2e+18, "conduction_bottom_at": "zone-boundary point k = (0, 1, 0)", "distance_to_the_next_conduction_band_eV": 0.76, "hole_mass_mₑ": 0.56, "hole_masses_by_direction_mₑ": {"normal to the ab plane": 0.28, "along a": 1.0, "along b": 1.1}, "hole_density_of_states_mass_mₑ": 0.98, "effective_density_of_valence_states_at_300_K_per_cm3": 2.4e+19, "valence_top_at": "Γ", "distance_to_the_next_valence_band_eV": 0.01}, "structure": {"cell": {"a": 7.219, "b": 12.614, "c": 7.152, "beta": 108.58}, "sites": [["Mg", "4a", 0, 0.0862, 0], ["Be", "4a", 0.0011, 0.4165, 0.9937], ["Be", "4a", 0.497, 0.2427, 0.9929], ["Te", "4a", 0.3554, 0.3986, 0.0976], ["Te", "4a", 0.3602, 0.233, 0.6262], ["Te", "4a", 0.4034, 0.08, 0.1295]], "relaxed_in": "r²SCAN+rVV10", "starting_structure": "a calculated one from the Alexandria database"}, "ground_state": {"method": "r²SCAN+rVV10", "program": "dft", "energy_above_hull_meV_per_atom": 45, "magnetic_order": "none"}, "run_times": {"this_property": ["r²SCAN+rVV10 single point with band energies, 6 runs (12 atoms, 36 k-points): from 8 s (bands at 63 k-points) to 24 s (bands at 320 k-points) on 16 vCPUs (AMD EPYC), summing to 1.8 min.", "BoltzTraP2, band interpolation and Boltzmann transport (12 atoms, 4 bands, 695 irreducible k-points): 31 s on 4 vCPUs (AMD EPYC).", "Together these used 30 vCPU-minutes."]}}